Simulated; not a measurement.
{"material": "amorphous Hf₅₁Sc₃₁Zr₁₈ oxynitride with 23% N", "family": "amorphous high-κ oxides", "design": {"base": "Hf", "second": "Zr", "second_percent": 18, "third": "Sc", "third_percent": 31, "fourth": null, "fourth_percent": 0, "nitrogen": 23}, "nominal_atomic_percent": {"Hf": 19.21, "N": 14.34, "O": 47.99, "Sc": 11.68, "Zr": 6.78}, "method": "The learned potential PET-MAD-S 1.6 cooled 6 melts of about 100 atoms (starting temperature 4200 to 4500 K) at 96 to 290 K/ps, with its pressure corrected to DFT's, to 45% of their starting temperature, and then to 300 K in a few ps. r²SCAN+rVV10 then relaxed each glass's atoms and volume at 0 K. Springs kept the hot anions from pairing. So fast a quench leaves more disorder than a real glass has, and the composition may really crystallise or unmix. VASP then calculated the cells in r²SCAN+rVV10 at one k-point, without spin. A cell counts as relaxed if no force is over 0.15 eV/Å. A learned potential proposes how the ions follow a strain or a field, and directions in which it slides are pinned. That can leave one cell's modulus a fifth too high. The moduli are Voigt's averages, an upper bound. Neighbours are counted within 1.32 times the cation's usual distance to its three nearest anions, and their means are over the cations. The mean bond length averages each kind of bond's median. The formation energy is from the elements' crystals and molecules, whose runs had their own cutoff and k-meshes, with no correction. The electrons' responses are plain r²SCAN's. The spectrum is of independent electrons on a finer mesh, with the empty bands raised by HSE06's shift. Tauc's line is fitted where α is 30,000 to 200,000 per cm, and no gap is given where it ends well below the cells' lowest transitions. The index is at 633 nm, from ε∞ in a finite field, with that spectrum's dispersion.", "check_against_measurements": {"summary": "Against measurements on dense films and bulk glasses of oxides and oxynitrides, this method's mean error, and its root-mean-square error in a change, were: density 1% low and 5% (45 cases); Young's modulus 18% low and 21% (29 cases); index 1% high and 3% (34 cases); dielectric constant κ 3% low and 37% (76 cases); Tauc gap 13% low and 23% (31 cases, and 1 with no value). Over amorphous materials of all sorts, they were 1% high and 2% for 50 bond lengths, and 1% high and 13% for 53 coordination numbers. No formation energy or thermal conductivity was compared.", "properties": {"density": {"bar": "met", "least_change_taken_as_resolved": "12%"}, "Young's modulus": {"bar": "missed, with an error in a change of 21% (23% among films), against a bar of 11% and 64% for predicting no change", "least_change_taken_as_resolved": "26%"}, "refractive index": {"bar": "missed, with an error in a change of 4.1% among films, against a bar of 3.5% and 19% for predicting no change", "least_change_taken_as_resolved": "7%"}, "dielectric constant κ": {"bar": "missed, with an error in a change of 37% (45% among films), against a bar of 15% and 90% for predicting no change", "least_change_taken_as_resolved": "57%"}, "Tauc gap": {"bar": "missed, with an error in a change of 23%, against a bar of 9% and 39% for predicting no change", "least_change_taken_as_resolved": "26%"}, "mean bond length": {"bar": "missed, with an error in a change of 2.7% among films, against a bar of 2% and 22% for predicting no change", "least_change_taken_as_resolved": "4%"}, "mean coordination number": {"bar": "missed, with an error in a change of 13% (15% among films), against a bar of 10% and 69% for predicting no change", "least_change_taken_as_resolved": "17%"}}}, "density_g_per_cm3": {"mean": 7.305, "standard_error": 0.074, "cells": 6}, "youngs_modulus_gpa": {"mean": 151.137, "standard_error": 3.705, "cells": 6}, "refractive_index": {"mean": 2.29, "standard_error": 0.014, "cells": 4}, "static_dielectric_constant": {"mean": 22.306, "standard_error": 1.148, "cells": 4}, "tauc_gap_ev": {"mean": 3.737, "standard_error": 0.066, "cells": 4}, "mean_coordination": {"mean": 5.987, "standard_error": 0.035, "cells": 6}, "mean_bond_length_angstrom": {"mean": 2.127, "standard_error": 0.002, "cells": 6}, "formation_energy_ev_per_atom": {"mean": -3.242, "standard_error": 0.011, "cells": 6}, "reuss_lower_bound_on_youngs_modulus_gpa": 133.219, "neighbours": {"Hf": {"N": {"number": 1.626, "median_distance_angstrom": 2.13}, "O": {"number": 4.409, "median_distance_angstrom": 2.112}}, "N": {"Hf": {"number": 2.174, "median_distance_angstrom": 2.13}, "Sc": {"number": 0.872, "median_distance_angstrom": 2.173}, "Zr": {"number": 0.884, "median_distance_angstrom": 2.131}}, "O": {"Hf": {"number": 1.76, "median_distance_angstrom": 2.112}, "Sc": {"number": 1.153, "median_distance_angstrom": 2.118}, "Zr": {"number": 0.611, "median_distance_angstrom": 2.158}}, "Sc": {"N": {"number": 1.071, "median_distance_angstrom": 2.173}, "O": {"number": 4.743, "median_distance_angstrom": 2.118}}, "Zr": {"N": {"number": 1.854, "median_distance_angstrom": 2.131}, "O": {"number": 4.293, "median_distance_angstrom": 2.158}}}, "spectrum": {"note": "Near and below the gap it includes the defect states that so fast a quench leaves.", "photon_energy_ev": [2.7, 3.2, 3.7, 4.2, 4.7, 5.2, 5.7, 6.2, 6.7], "epsilon_2": [0.0, 0.0, 0.047, 0.417, 1.288, 2.534, 3.638, 4.381, 5.016]}, "notes_on_the_results": {"remarks": ["3 of the 6 melts showed Bragg peaks at first, and ended amorphous only when cooled again, faster.", "HSE06's highest filled and lowest empty levels at Γ, which may be a defect's, lie 3.75, 3.83, 3.86, 3.59 eV apart in the cells. It puts the six levels on each side of the gap 0.90 eV further apart, on average, than r²SCAN does.", "Tauc's line is fitted to the cells' mean r²SCAN spectrum of independent electrons, raised by that much, where α is 30,000 to 200,000 cm⁻¹. α first reaches 10,000 cm⁻¹ at 3.85 eV and 100,000 cm⁻¹ at 4.65 eV.", "The cells' own indices are 2.318, 2.311, 2.259, 2.272, and those cells' mean density is 7.320 g/cm³."]}, "run_times": ["melt and quench on the learned potential PET-MAD-S 1.6 (with VASP's single points, to correct its pressure), 6 runs (98 to 101 atoms): 7,275 to 9,758 s each on 4 vCPUs (AMD EPYC).", "r²SCAN+rVV10 relaxation in VASP, 6 runs (98 to 101 atoms): 440 to 1,708 s each on 16 vCPUs (AMD EPYC, Intel Xeon).", "r²SCAN response to a field in VASP, 4 runs (98 to 101 atoms): 1,385 to 3,046 s each on 16 vCPUs (AMD EPYC, Intel Xeon).", "r²SCAN+rVV10 force constants in VASP, 4 runs (98 to 101 atoms): 585 to 1,806 s each on 16 vCPUs (Intel Xeon).", "r²SCAN+rVV10 elastic constants in VASP, 6 runs (98 to 101 atoms): 828 to 1,172 s each on 16 vCPUs (AMD EPYC, Intel Xeon).", "HSE06 levels in VASP, 4 runs (98 to 101 atoms): 299 to 512 s each on 16 vCPUs (AMD EPYC).", "r²SCAN optical spectrum in VASP, 4 runs (98 to 101 atoms): 768 to 1,281 s each on 16 vCPUs (AMD EPYC, Intel Xeon)."]}